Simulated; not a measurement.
{"formula": "Cd7ZnTe8", "space_group": "F-43m", "property": "self-trapping of a carrier as a small polaron", "of": {"carrier": "hole"}, "method": {"name": "r²SCAN+rVV10 supercell at one k-point, searched from several distortions in PBEsol, with the carrier's self-interaction avoided by taking its energy from an orbital of the distorted, neutral cell and its forces from a run with a twentieth of it", "program": "VASP 6.6.1, with our DFT code for the permittivities", "known_error": "In 34 cases in oxides and halides, of which only three were free holes, it agreed with measurement on whether a carrier traps itself."}, "notes": ["Only a few of the crystal's bonds and sites were distorted, so a trap elsewhere isn't ruled out.", "The values leave out spin–orbit coupling.", "The remaining notes are on the crystal's structure and ground state.", "Without spin–orbit coupling, a narrow gap in r²SCAN+rVV10 of a compound of Sb, Te, Hg or Tl can be too wide as well as too narrow.", "With spin–orbit coupling a gap in r²SCAN+rVV10 is usually too narrow, so it needn't be nearer the real one than the gap without."], "caution": "Some of these results are doubtful; see the notes after them.", "structure": {"cell": {"a": 12.924}, "sites": [["Cd", "4a", 0, 0, 0], ["Cd", "24g", 0.0015, 0.25, 0.25], ["Zn", "4b", 0.5, 0.5, 0.5], ["Te", "16e", 0.3804, 0.3804, 0.3804], ["Te", "16e", 0.8749, 0.8749, 0.8749]], "relaxed_in": "r²SCAN+rVV10", "starting_structure": "an ordered model of a disordered alloy, made by putting other elements into a structure from the Materials Project or the Crystallography Open Database and relaxing it with the learned potential PET-OMat"}, "values": {"trapping_energy_eV": 0.0}, "ground_state": {"method": "r²SCAN+rVV10", "program": "our DFT code", "energy_above_hull_meV_per_atom": 7, "magnetic_order": "none"}, "notes_on_the_results": {"notes": ["The supercell has 64 atoms, and its images lie 12.9 Å apart. In that cell, at one mean-value k-point, away from Γ, VASP relaxed four starting distortions with PBEsol, in which none bound the hole, and then the likeliest of them with r²SCAN+rVV10. In r²SCAN+rVV10, at that k-point, the undistorted cell's highest filled orbital is 82% on Te and 16% on Cd, counting only what lies within spheres about the atoms.", "No self-trapped hole was found. From the likeliest starting structure it spread too far to count as localised in both functionals, even when the forces that it exerts on the atoms were artificially increased. So the trapping energy is given as 0. A large polaron, wider than the cell, isn't ruled out.", "A starting distortion around a single atom was calculated for Te, and for no other element. The valence-band top is mixed with Cd's 4d levels, which r²SCAN+rVV10 puts too high. That favours a free hole, so a hole that would trap itself may have been missed.", "The remaining notes are on the crystal's structure and ground state.", "The ground state's band edges weren't searched for again with spin–orbit coupling, so its gap with that may be too wide."]}, "run_times": {"this_property": ["Our DFT code, r²SCAN single point, 2 runs (16 atoms): 9 s (16 k-points) and 15 s (4×4×4 k-mesh) on 4 vCPUs (AMD EPYC).", "Our DFT code, r²SCAN single point with band energies, 2 runs (16 atoms, 16 k-points): 8 s (bands at 2 k-points) and 26 s (bands at 22 k-points) on 4 vCPUs (AMD EPYC).", "Our DFT code, r²SCAN DFPT Γ-point phonons, permittivity and Born charges with their ground state (16 atoms, 4×4×4 k-mesh, 4×4×4 k-mesh for the density and further k-points of its own for the field's response): 3.0 min on 16 vCPUs (AMD EPYC)."]}}